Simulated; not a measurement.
{"material": "Nb₃Au on AlP(001)", "family": "metallic compounds on III–V and II–VI semiconductors", "design": {"semiconductor": "AlP", "face": "(001)", "contact": "Nb3Au"}, "name": "Nb₃Au on AlP(001)", "semiconductor": "AlP", "semiconductor_face": "(001)", "contact": "Nb3Au", "contact_structure": "relaxed from COD 1510254", "contact_space_group": "Pm-3n", "spin": "none, so any magnetic order is left out", "terminating_element": null, "segregated_element": null, "method": "Periodic cells of alternating semiconductor and contact, each with two interfaces and its own orientation of the contact, which takes the strain. The learned potential PET-MAD chose each cell's endings and arrangement. Our DFT code then relaxed all but the semiconductor's middle in r²SCAN (PAW, 480 eV). A barrier joins r²SCAN's Fermi level to the bulk's HSE06 band edges through the electrostatic potential in that middle, with spin–orbit coupling in the valence edge. It and the interface energy are means of the cell's two interfaces. The interface energy is against the bulk semiconductor and the strained contact, whose strain energy is the learned potential's, at the chemical potentials given, which are in the middle of any range that is left free, and against the pure element for any added atoms. That with no reservoir has each cell at the potentials that favour it least, of those that the two crystals allow. A relaxation has settled once its forces are under 0.12 eV/Å and the next step promises under 0.03 eV, or once they are under 0.35 eV/Å and two steps have gained under 0.03 eV.", "check_against_measurements": {"summary": "This method failed its comparison with measurements on such contacts. Against 47 published barriers of cleanly laid contacts on III–V crystals, nearly all pure metals and two on an antimony-covered face, it was 0.30 eV off (root mean square), and 0.19 eV too low on average. The difference between two contacts on one crystal was 0.22 eV off, which is worse than the 0.17 eV of predicting none, though the difference between two semiconductors under one metal did beat that. These compounds, the ordered alloys and interface energies are unchecked. So these values are this method's, and aren't known to be a real contact's.", "properties": {}}, "notes": ["every interface is clean and at 0 K; the search lets the outer 3 to 4 Å of each crystal mix, which for a reactive metal can take up most or all of the contact, as that may be only 11 Å thick", "the search is short and can miss the lowest arrangement, and the barriers have no image lowering or band bending", "the k-mesh is shifted to leave out the zone's centre, so states at a band's very edge aren't sampled; a negative barrier means that the Fermi level lies in the band, and its size is rough", "VASP supplied the band edges' small steps from the k-mesh to the true extrema, and the spin–orbit shift"], "caution": "Some of these results are doubtful; see the notes after them.", "electron_barrier_eV": 0.55, "hole_barrier_eV": 1.71, "hse06_band_gap_eV": 2.26, "interface_energy_J_per_m2": 0.78, "interface_energy_with_no_reservoir_J_per_m2": 1.2, "values_are": "means over the cells", "cells_without_a_result": 0, "barrier_standard_error_eV": 0.1, "barrier_standard_error_is": "from the 0.14 eV by which such a contact's cells usually scatter", "chemical_potentials_against_the_elements_eV": {"Al": -0.75, "P": -0.75, "Nb": -0.09, "Au": -0.26}, "cells": [{"contact_face": "(100)", "contact_strains_percent": [4.9, 4.9], "area_angstrom2": 59.9, "formula": "Al32Au14Nb41P36", "electron_barrier_eV": 0.49, "hole_barrier_eV": 1.77, "interface_energy_J_per_m2": 0.76, "rough_electron_barriers_at_the_semiconductors_upper_and_lower_faces_from_the_field_in_its_middle_eV": [0.68, 0.3], "k_mesh": [4, 4, 1], "largest_force_eV_per_angstrom": 0.104, "relaxation_settled": true, "thickest_mixed_layer_angstrom": 0.0, "contact_atoms": 55, "contact_atoms_over_3.6_angstrom_from_the_semiconductors": 38, "structure_from_the_learned_potential": {"lattice_angstrom": [[7.738, 0.0, 0.0], [0.0, 7.738, 0.0], [0.04, 0.062, 40.237]], "species": ["Au", "Nb", "Nb", "Au", "Nb", "Nb", "Nb", "Nb", "Nb", "Nb", "Au", "Nb", "Au", "Nb", "P", "P", "Nb", "P", "P", "Al", "Al", "Al", "Al", "P", "P", "P", "P", "Al", "Al", "Al", "Al", "P", "P", "P", "P", "Al", "Al", "Al", "Al", "P", "P", "P", "P", "Al", "Al", "Al", "Al", "P", "P", "P", "P", "Al", "Al", "Al", "Al", "P", "P", "P", "P", "Al", "Al", "Al", "Al", "P", "P", "P", "P", "Al", "Al", "Al", "Al", "P", "P", "P", "P", "Al", "Al", "Al", "Al", "P", "P", "P", "P", "Nb", "Nb", "Au", "Au", "Nb", "Nb", "Nb", "Nb", "Nb", "Nb", "Nb", "Nb", "Au", "Au", "Nb", "Nb", "Au", "Au", "Nb", "Nb", "Nb", "Nb", "Nb", "Nb", "Au", "Au", "Nb", "Nb", "Nb", "Nb", "Nb", "Nb", "Au", "Au", "Nb", "Nb", "Nb", "Nb", "Nb", "Nb"], "cartesian_positions_angstrom": [[2.707, 3.101, -14.556], [7.593, 2.009, -14.496], [3.805, 5.959, -14.48], [6.631, 6.893, -14.469], [5.7, 4.02, -14.424], [1.79, 0.104, -14.432], [0.824, 4.978, -12.976], [4.758, 1.029, -12.964], [3.826, 3.946, -12.158], [1.835, 1.935, -12.175], [6.692, 3.067, -12.026], [7.579, 0.143, -12.009], [2.768, 6.899, -12.011], [5.603, 5.976, -11.957], [7.772, 5.854, -10.513], [3.844, 2.007, -10.508], [1.774, 3.928, -10.46], [3.823, 5.633, -10.17], [0.093, 1.847, -10.15], [5.749, 1.914, -8.996], [2.08, 1.831, -8.808], [5.876, 5.776, -8.941], [1.875, 5.981, -8.811], [1.907, 3.91, -7.536], [5.792, 3.836, -7.593], [5.813, 7.726, -7.588], [1.96, 0.032, -7.38], [3.878, 3.881, -6.178], [3.95, -0.011, -6.115], [-0.037, 3.856, -6.168], [-0.054, 0.013, -6.123], [3.869, 5.804, -4.788], [3.869, 1.935, -4.788], [0.0, 5.804, -4.788], [0.0, 1.935, -4.788], [5.804, 1.935, -3.42], [5.804, 5.804, -3.42], [1.935, 1.935, -3.42], [1.935, 5.804, -3.42], [5.804, 3.869, -2.052], [5.804, 0.0, -2.052], [1.935, 3.869, -2.052], [1.935, 0.0, -2.052], [0.0, 0.0, -0.684], [0.0, 3.869, -0.684], [3.869, 0.0, -0.684], [3.869, 3.869, -0.684], [0.0, 1.935, 0.684], [0.0, 5.804, 0.684], [3.869, 1.935, 0.684], [3.869, 5.804, 0.684], [1.935, 5.804, 2.052], [1.935, 1.935, 2.052], [5.804, 5.804, 2.052], [5.804, 1.935, 2.052], [1.935, 0.0, 3.42], [1.935, 3.869, 3.42], [5.804, 0.0, 3.42], [5.804, 3.869, 3.42], [3.869, 3.869, 4.788], [3.869, 0.0, 4.788], [7.738, 3.869, 4.788], [7.738, 0.0, 4.788], [3.868, 5.804, 6.148], [3.869, 1.935, 6.179], [7.738, 5.804, 6.18], [7.737, 1.934, 6.149], [5.78, 5.796, 7.525], [1.912, 1.927, 7.525], [1.957, 5.806, 7.526], [5.825, 1.937, 7.526], [5.803, 7.734, 8.892], [1.933, 3.865, 8.893], [1.931, -0.003, 8.914], [5.801, 3.867, 8.914], [3.875, 0.101, 10.262], [7.724, 7.628, 10.258], [3.854, 3.759, 10.258], [0.005, 3.97, 10.263], [4.013, 5.812, 11.448], [0.144, 1.943, 11.448], [7.713, 5.768, 11.882], [3.844, 1.898, 11.882], [3.731, 4.082, 13.237], [7.6, 0.213, 13.238], [6.568, 3.057, 13.253], [2.699, 6.926, 13.253], [5.643, 5.988, 13.325], [1.774, 2.117, 13.325], [4.751, 1.078, 14.227], [0.881, 4.948, 14.226], [1.825, 0.186, 15.678], [5.696, 4.057, 15.678], [3.777, 5.962, 15.705], [7.646, 2.092, 15.705], [2.801, 3.112, 15.735], [6.669, 6.982, 15.737], [0.841, 5.029, 16.878], [4.71, 1.161, 16.883], [6.666, 3.078, 18.208], [2.797, 6.947, 18.209], [1.831, 2.104, 18.215], [5.702, 5.974, 18.219], [3.787, 4.069, 18.232], [7.656, 0.198, 18.237], [0.865, 5.015, 19.421], [4.736, 1.145, 19.424], [2.798, 3.086, 20.724], [6.67, 6.952, 20.74], [7.642, 2.105, 20.738], [3.779, 5.981, 20.737], [1.823, 0.2, 20.733], [5.686, 4.064, 20.729], [0.871, 5.024, 22.03], [4.731, 1.16, 22.047], [6.661, 3.106, 23.256], [2.786, 6.958, 23.258], [1.823, 2.108, 23.224], [5.684, 5.992, 23.253], [3.789, 4.07, 23.225], [7.635, 0.211, 23.257], [0.843, 5.044, 24.574], [4.722, 1.171, 24.604]]}, "structure_relaxed_in_r2scan": {"lattice_angstrom": [[7.738, 0.0, 0.0], [0.0, 7.738, 0.0], [0.057, 0.048, 40.26]], "species": ["Au", "Nb", "Nb", "Au", "Nb", "Nb", "Nb", "Nb", "Nb", "Nb", "Au", "Nb", "Au", "Nb", "P", "P", "Nb", "P", "P", "Al", "Al", "Al", "Al", "P", "P", "P", "P", "Al", "Al", "Al", "Al", "P", "P", "P", "P", "Al", "Al", "Al", "Al", "P", "P", "P", "P", "Al", "Al", "Al", "Al", "P", "P", "P", "P", "Al", "Al", "Al", "Al", "P", "P", "P", "P", "Al", "Al", "Al", "Al", "P", "P", "P", "P", "Al", "Al", "Al", "Al", "P", "P", "P", "P", "Al", "Al", "Al", "Al", "P", "P", "P", "P", "Nb", "Nb", "Au", "Au", "Nb", "Nb", "Nb", "Nb", "Nb", "Nb", "Nb", "Nb", "Au", "Au", "Nb", "Nb", "Au", "Au", "Nb", "Nb", "Nb", "Nb", "Nb", "Nb", "Au", "Au", "Nb", "Nb", "Nb", "Nb", "Nb", "Nb", "Au", "Au", "Nb", "Nb", "Nb", "Nb", "Nb", "Nb"], "cartesian_positions_angstrom": [[2.685, 3.127, -14.552], [7.578, 1.976, -14.516], [3.8, 5.943, -14.505], [6.691, 6.841, -14.48], [5.639, 3.956, -14.429], [1.813, 0.162, -14.447], [0.836, 4.978, -12.991], [4.812, 0.986, -12.86], [3.838, 3.928, -12.154], [1.854, 1.911, -12.195], [6.744, 3.101, -12.018], [7.52, 0.176, -11.999], [2.722, 6.881, -12.005], [5.576, 6.016, -12.003], [7.766, 5.875, -10.504], [3.841, 2.034, -10.47], [1.749, 3.917, -10.465], [3.817, 5.608, -10.171], [0.122, 1.853, -10.118], [5.772, 1.928, -9.032], [2.068, 1.838, -8.774], [5.838, 5.762, -8.965], [1.89, 6.008, -8.848], [1.915, 3.919, -7.555], [5.808, 3.834, -7.585], [5.808, 7.729, -7.614], [1.959, 0.023, -7.375], [3.88, 3.884, -6.197], [3.961, -0.012, -6.129], [-0.02, 3.86, -6.179], [-0.068, 0.01, -6.142], [3.869, 5.804, -4.788], [3.869, 1.935, -4.788], [0.0, 5.804, -4.788], [0.0, 1.935, -4.788], [5.804, 1.935, -3.42], [5.804, 5.804, -3.42], [1.935, 1.935, -3.42], [1.935, 5.804, -3.42], [5.804, 3.869, -2.052], [5.804, 0.0, -2.052], [1.935, 3.869, -2.052], [1.935, 0.0, -2.052], [0.0, 0.0, -0.684], [0.0, 3.869, -0.684], [3.869, 0.0, -0.684], [3.869, 3.869, -0.684], [0.0, 1.935, 0.684], [0.0, 5.804, 0.684], [3.869, 1.935, 0.684], [3.869, 5.804, 0.684], [1.935, 5.804, 2.052], [1.935, 1.935, 2.052], [5.804, 5.804, 2.052], [5.804, 1.935, 2.052], [1.935, 0.0, 3.42], [1.935, 3.869, 3.42], [5.804, 0.0, 3.42], [5.804, 3.869, 3.42], [3.869, 3.869, 4.788], [3.869, 0.0, 4.788], [7.738, 3.869, 4.788], [7.738, 0.0, 4.788], [3.872, 5.804, 6.144], [3.867, 1.934, 6.176], [7.736, 5.804, 6.176], [7.741, 1.935, 6.144], [5.78, 5.805, 7.54], [1.91, 1.936, 7.54], [1.959, 5.806, 7.532], [5.828, 1.936, 7.532], [5.795, 7.745, 8.907], [1.925, 3.877, 8.907], [1.932, -0.002, 8.908], [5.801, 3.866, 8.908], [3.861, 0.108, 10.286], [7.726, 7.646, 10.267], [3.856, 3.781, 10.266], [-0.009, 3.975, 10.286], [4.013, 5.817, 11.42], [0.143, 1.944, 11.42], [7.709, 5.78, 11.873], [3.834, 1.916, 11.87], [3.701, 4.11, 13.242], [7.568, 0.242, 13.24], [6.579, 3.118, 13.246], [2.709, 6.986, 13.251], [5.614, 6.026, 13.322], [1.744, 2.154, 13.325], [4.842, 1.047, 14.21], [0.969, 4.916, 14.207], [1.85, 0.203, 15.693], [5.698, 4.05, 15.692], [3.819, 5.964, 15.699], [7.67, 2.076, 15.694], [2.831, 3.132, 15.737], [6.728, 6.969, 15.729], [0.877, 5.057, 16.876], [4.755, 1.16, 16.877], [6.739, 3.078, 18.217], [2.82, 6.904, 18.231], [1.889, 2.046, 18.179], [5.711, 5.964, 18.188], [3.846, 4.007, 18.269], [7.674, 0.184, 18.268], [0.849, 5.005, 19.445], [4.761, 1.154, 19.47], [2.724, 3.063, 20.727], [6.66, 6.874, 20.752], [7.594, 2.061, 20.772], [3.78, 5.988, 20.773], [1.82, 0.216, 20.727], [5.615, 4.023, 20.723], [0.906, 5.012, 22.022], [4.715, 1.121, 22.044], [6.661, 3.171, 23.252], [2.709, 6.945, 23.282], [1.807, 2.096, 23.25], [5.616, 6.032, 23.292], [3.773, 4.063, 23.209], [7.569, 0.258, 23.255], [0.838, 4.996, 24.563], [4.744, 1.162, 24.647]]}}, {"contact_face": "(210)", "contact_strains_percent": [4.9, -6.2], "area_angstrom2": 59.9, "formula": "Al32Au11Nb30P36", "electron_barrier_eV": 0.61, "hole_barrier_eV": 1.65, "interface_energy_J_per_m2": 0.81, "k_mesh": [6, 2, 1], "largest_force_eV_per_angstrom": 0.034, "relaxation_settled": true, "thickest_mixed_layer_angstrom": 0.0, "contact_atoms": 41, "contact_atoms_over_3.6_angstrom_from_the_semiconductors": 23, "structure_from_the_learned_potential": {"lattice_angstrom": [[3.869, 3.869, 0.0], [-7.738, 7.738, 0.0], [-1.155, 1.154, 35.111]], "species": ["Nb", "Au", "Nb", "Nb", "Au", "Nb", "Nb", "Nb", "Nb", "Au", "P", "P", "P", "P", "Al", "Al", "Al", "Al", "P", "P", "P", "P", "Al", "Al", "Al", "Al", "P", "P", "P", "P", "Al", "Al", "Al", "Al", "P", "P", "P", "P", "Al", "Al", "Al", "Al", "P", "P", "P", "P", "Al", "Al", "Al", "Al", "P", "P", "P", "P", "Al", "Al", "Al", "Al", "P", "P", "P", "P", "Al", "Al", "Al", "Al", "P", "P", "P", "P", "Al", "Al", "Al", "Al", "P", "P", "P", "P", "Au", "Nb", "Nb", "Nb", "Nb", "Au", "Nb", "Nb", "Au", "Nb", "Nb", "Nb", "Au", "Nb", "Nb", "Nb", "Au", "Nb", "Nb", "Nb", "Au", "Nb", "Nb", "Nb", "Au", "Nb", "Nb", "Nb", "Au", "Nb", "Nb"], "cartesian_positions_angstrom": [[-0.847, 7.578, -13.868], [-3.921, 10.612, -13.488], [0.761, 5.926, -12.8], [-5.416, 6.233, -12.193], [-0.468, 3.243, -12.148], [-3.4, 7.996, -12.152], [-2.175, 5.46, -11.978], [-6.081, 9.094, -11.983], [2.394, 4.294, -11.527], [-0.619, 7.768, -11.07], [-4.003, 9.949, -10.536], [0.101, 5.516, -10.328], [-3.847, 6.288, -10.187], [0.002, 1.878, -10.122], [-2.061, 9.73, -9.02], [-1.89, 5.783, -8.925], [-5.718, 9.673, -8.85], [1.909, 5.775, -8.777], [-1.908, 7.776, -7.626], [-5.81, 7.719, -7.533], [-1.955, 3.886, -7.515], [1.946, 3.843, -7.454], [0.024, 0.004, -6.125], [-0.012, 3.861, -6.131], [-3.896, 3.886, -6.156], [-3.846, 7.73, -6.183], [0.0, 1.935, -4.788], [0.0, 5.804, -4.788], [-3.869, 5.804, -4.788], [-3.869, 9.673, -4.788], [-1.935, 9.673, -3.42], [1.935, 1.935, -3.42], [1.935, 5.804, -3.42], [-1.935, 5.804, -3.42], [-5.804, 7.738, -2.052], [1.935, 3.869, -2.052], [-1.935, 3.869, -2.052], [-1.935, 7.738, -2.052], [-3.869, 3.869, -0.684], [-3.869, 7.738, -0.684], [0.0, 0.0, -0.684], [0.0, 3.869, -0.684], [-3.869, 5.804, 0.684], [-3.869, 9.673, 0.684], [0.0, 1.935, 0.684], [0.0, 5.804, 0.684], [1.935, 5.804, 2.052], [-1.935, 5.804, 2.052], [-5.804, 5.804, 2.052], [1.935, 1.935, 2.052], [-1.935, 3.869, 3.42], [-1.935, 7.738, 3.42], [-5.804, 7.738, 3.42], [1.935, 3.869, 3.42], [0.0, 0.0, 4.788], [0.0, 3.869, 4.788], [-3.869, 3.869, 4.788], [-3.869, 7.738, 4.788], [-0.001, 1.93, 6.143], [-0.032, 5.813, 6.175], [-3.858, 5.81, 6.174], [-3.851, 9.662, 6.178], [-1.939, 1.958, 7.483], [-5.813, 9.653, 7.496], [-1.905, 9.646, 7.541], [-1.954, 5.832, 7.581], [1.908, 3.876, 8.81], [-5.794, 7.72, 8.897], [-1.953, 3.856, 8.906], [-1.892, 7.771, 9.016], [-3.912, 11.574, 10.152], [0.009, 3.948, 10.211], [-3.894, 7.786, 10.301], [0.068, 7.609, 10.402], [-0.058, 1.939, 11.487], [-3.367, 5.832, 11.56], [-4.163, 9.763, 11.715], [0.28, 5.659, 11.894], [-1.893, 9.052, 12.44], [2.383, 4.351, 12.913], [-0.559, 3.593, 13.356], [-4.192, 7.494, 13.355], [-1.665, 6.268, 13.526], [1.329, 1.469, 13.512], [-3.428, 4.249, 13.558], [-3.723, 10.447, 14.176], [0.956, 5.752, 14.862], [-2.084, 8.822, 15.236], [-1.274, 4.141, 15.851], [1.57, 3.182, 15.808], [-3.289, 6.094, 15.856], [-0.368, 1.273, 15.801], [-5.201, 8.076, 15.789], [-0.577, 7.29, 16.53], [-3.614, 10.321, 17.043], [1.021, 5.66, 17.682], [-5.88, 8.711, 18.218], [-3.037, 7.772, 18.243], [-0.116, 2.959, 18.241], [-4.959, 5.862, 18.243], [-2.111, 4.929, 18.263], [2.607, 4.132, 18.807], [-0.491, 7.201, 19.443], [-3.566, 10.208, 19.956], [-2.742, 5.617, 20.694], [0.101, 4.641, 20.672], [-4.736, 7.511, 20.632], [-1.809, 2.697, 20.68], [1.057, 1.798, 20.632]]}, "structure_relaxed_in_r2scan": {"lattice_angstrom": [[3.869, 3.869, 0.0], [-7.738, 7.738, 0.0], [-1.169, 1.131, 35.125]], "species": ["Nb", "Au", "Nb", "Nb", "Au", "Nb", "Nb", "Nb", "Nb", "Au", "P", "P", "P", "P", "Al", "Al", "Al", "Al", "P", "P", "P", "P", "Al", "Al", "Al", "Al", "P", "P", "P", "P", "Al", "Al", "Al", "Al", "P", "P", "P", "P", "Al", "Al", "Al", "Al", "P", "P", "P", "P", "Al", "Al", "Al", "Al", "P", "P", "P", "P", "Al", "Al", "Al", "Al", "P", "P", "P", "P", "Al", "Al", "Al", "Al", "P", "P", "P", "P", "Al", "Al", "Al", "Al", "P", "P", "P", "P", "Au", "Nb", "Nb", "Nb", "Nb", "Au", "Nb", "Nb", "Au", "Nb", "Nb", "Nb", "Au", "Nb", "Nb", "Nb", "Au", "Nb", "Nb", "Nb", "Au", "Nb", "Nb", "Nb", "Au", "Nb", "Nb", "Nb", "Au", "Nb", "Nb"], "cartesian_positions_angstrom": [[-0.849, 7.649, -13.818], [-3.959, 10.578, -13.487], [0.778, 5.938, -12.797], [-5.473, 6.204, -12.145], [-0.441, 3.266, -12.082], [-3.47, 7.983, -12.107], [-2.213, 5.413, -11.937], [-6.07, 9.088, -11.977], [2.492, 4.332, -11.506], [-0.633, 7.736, -11.035], [-4.0, 9.947, -10.458], [0.122, 5.437, -10.383], [-3.866, 6.288, -10.16], [0.049, 1.893, -10.07], [-2.054, 9.72, -9.007], [-1.868, 5.799, -8.973], [-5.703, 9.683, -8.813], [1.911, 5.73, -8.804], [-1.912, 7.762, -7.609], [-5.804, 7.713, -7.517], [-1.96, 3.878, -7.562], [1.941, 3.847, -7.425], [0.026, 0.006, -6.125], [-0.035, 3.86, -6.146], [-3.886, 3.886, -6.173], [-3.842, 7.726, -6.183], [0.0, 1.935, -4.788], [0.0, 5.804, -4.788], [-3.869, 5.804, -4.788], [-3.869, 9.673, -4.788], [-1.935, 9.673, -3.42], [1.935, 1.935, -3.42], [1.935, 5.804, -3.42], [-1.935, 5.804, -3.42], [-5.804, 7.738, -2.052], [1.935, 3.869, -2.052], [-1.935, 3.869, -2.052], [-1.935, 7.738, -2.052], [-3.869, 3.869, -0.684], [-3.869, 7.738, -0.684], [0.0, 0.0, -0.684], [0.0, 3.869, -0.684], [-3.869, 5.804, 0.684], [-3.869, 9.673, 0.684], [0.0, 1.935, 0.684], [0.0, 5.804, 0.684], [1.935, 5.804, 2.052], [-1.935, 5.804, 2.052], [-5.804, 5.804, 2.052], [1.935, 1.935, 2.052], [-1.935, 3.869, 3.42], [-1.935, 7.738, 3.42], [-5.804, 7.738, 3.42], [1.935, 3.869, 3.42], [0.0, 0.0, 4.788], [0.0, 3.869, 4.788], [-3.869, 3.869, 4.788], [-3.869, 7.738, 4.788], [0.007, 1.929, 6.135], [-0.031, 5.812, 6.163], [-3.865, 5.81, 6.163], [-3.85, 9.661, 6.176], [-1.934, 1.959, 7.474], [-5.81, 9.633, 7.511], [-1.905, 9.655, 7.556], [-1.959, 5.832, 7.57], [1.91, 3.876, 8.783], [-5.797, 7.715, 8.937], [-1.96, 3.858, 8.884], [-1.91, 7.76, 8.993], [-3.95, 11.585, 10.171], [0.011, 3.967, 10.178], [-3.878, 7.805, 10.352], [0.052, 7.611, 10.384], [-0.043, 1.984, 11.44], [-3.385, 5.802, 11.531], [-4.239, 9.797, 11.756], [0.272, 5.663, 11.832], [-1.942, 9.032, 12.408], [2.398, 4.419, 12.874], [-0.587, 3.592, 13.353], [-4.264, 7.451, 13.312], [-1.694, 6.194, 13.48], [1.329, 1.483, 13.451], [-3.475, 4.194, 13.519], [-3.742, 10.442, 14.171], [0.901, 5.706, 14.86], [-2.027, 8.817, 15.191], [-1.288, 4.098, 15.868], [1.618, 3.18, 15.79], [-3.275, 6.081, 15.815], [-0.362, 1.295, 15.784], [-5.142, 8.129, 15.817], [-0.594, 7.287, 16.559], [-3.537, 10.371, 17.03], [1.078, 5.744, 17.743], [-5.844, 8.743, 18.225], [-2.992, 7.832, 18.252], [-0.061, 3.02, 18.247], [-4.915, 5.903, 18.247], [-2.077, 4.976, 18.274], [2.656, 4.157, 18.754], [-0.454, 7.28, 19.469], [-3.542, 10.218, 19.94], [-2.698, 5.675, 20.681], [0.089, 4.694, 20.705], [-4.755, 7.533, 20.684], [-1.793, 2.711, 20.71], [1.005, 1.788, 20.629]]}}], "notes_on_the_results": {"notes": ["in cells 1 and 2 the two interfaces together are rich in the semiconductor's anions, as the search could choose among a face's endings and add atoms; a real contact with fewer to draw on could have another barrier", "the search could add or remove atoms at the chemical potentials given, as if from a reservoir, and the interface energy includes what that gained; had the two crystals been their only source, with pure elements left over, the same cells would give 1.20 J/m², or less if those elements reacted in turn"]}, "run_times": ["structure search with the learned potential PET-MAD, 2 runs (109 to 123 atoms): 648 to 653 s each on 16 vCPUs (AMD EPYC).", "r²SCAN relaxation in our DFT code, 2 runs (109 to 123 atoms): 149 to 173 s each on 16 vCPUs (AMD EPYC).", "r²SCAN single point in our DFT code (123 atoms): 440 s on 16 vCPUs (AMD EPYC).", "r²SCAN single point in our DFT code (109 atoms): 80 s on 16 vCPUs (AMD EPYC)."]}